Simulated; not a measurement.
{"formula": "MgTaNi4", "space_group": "F-43m", "property": "plasma frequency and Fermi velocity", "method": {"name": "r²SCAN", "program": "The DFT code and BoltzTraP2 26.3.1", "known_error": "In our tests on 28 metals, its plasma frequencies missed the measured ones by 13% in the median and were mostly too high, most of all in the magnets Fe and FeSn, at 1.7 and 2.6 times the measured."}, "notes": ["BoltzTraP2 interpolated the bands from 104 irreducible k-points. The sums over the Fermi surface are at 300 K, without spin–orbit coupling. The plasma frequency is Drude's, unscreened. All electrons are taken to have one mean free path λ, which isn't calculated. Correlations that make electrons heavier are left out."], "structure": {"cell": {"a": 6.691}, "sites": [["Mg", "4a", 0, 0, 0], ["Ta", "4c", 0.25, 0.25, 0.25], ["Ni", "16e", 0.6251, 0.6251, 0.6251]], "relaxed_in": "r²SCAN", "starting_structure": "a calculated one from the Alexandria database"}, "values": {"plasma_frequency_eV": 3.18, "rms_fermi_velocity_1e5_m_per_s": 2.23, "resistivity_times_mean_free_path_1e-16_ohm_m2": 12.3}, "ground_state": {"method": "r²SCAN", "program": "dft", "energy_above_hull_meV_per_atom": 77, "magnetic_order": "none"}, "notes_on_the_results": {"notes": ["On their own k-mesh, these sums have 0.97 states per eV and atom at the Fermi level."]}, "run_times": {"this_property": ["r²SCAN single point with band energies, 3 runs (6 atoms, 9×9×9 k-mesh): from 6 s (bands at 45 k-points) to 14 s (bands at 320 k-points) on 4 vCPUs (AMD EPYC), summing to 27 s.", "BoltzTraP2, band interpolation and Boltzmann transport, 2 runs (6 atoms): 4 s (6 bands, 104 irreducible k-points) and 5 s (5 bands, 45 irreducible k-points) on 4 vCPUs (Intel Xeon).", "Together these used 2.4 vCPU-minutes."]}}